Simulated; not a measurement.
{"formula": "K2AgF4", "space_group": "P2_1/c", "property": "effective masses", "method": {"name": "r²SCAN without spin–orbit coupling or phonons, as the bare bands' conductivity masses, averaged over each edge's carriers at 300 K", "program": "The DFT code and BoltzTraP2 26.3.1", "known_error": "We have no test on magnets or on bands as narrow as its electrons' and holes', whose masses depend strongly on the functional, and whose real carriers often hop as small polarons."}, "notes": ["A carrier's mass is the harmonic mean over directions.", "The distance to the next band is the least at one k-point, among the states within 0.1 eV of the edge.", "A density-of-states mass is that of one band with both spins which would hold as many carriers.", "The moments are held in their order, which a real crystal may have lost at 300 K. Another order, even of nearly the same energy, can halve or double a heavy mass.", "Values are capped at 50 mₑ. A heavier mass is only rough, and the interpolation's noise can make it far too light.", "Coordinates of k are in the reciprocal axes of the conventional cell.", "The remaining notes are on the crystal's structure and ground state.", "r²SCAN can choose the wrong magnetic order, or give one to a crystal that really has none."], "caution": "Some of these results are doubtful; see the notes after them.", "values": {"electron_mass_mₑ": 16, "electron_masses_by_direction_mₑ": {"at 8° from [10−1]": "over 50", "across that direction": 12}, "electron_density_of_states_mass_mₑ": 10, "effective_density_of_conduction_states_at_300_K_per_cm3": 8.2e+20, "conduction_bottom_at": "near k = (0.22, 0, −0.45)", "distance_to_the_next_conduction_band_of_its_spin_eV": 0.0, "distance_to_the_conduction_bottom_of_the_other_spin_eV": 3.1, "hole_mass_mₑ": 25, "hole_masses_by_direction_mₑ": {"along b": 18, "at 24° from [101]": 19, "at 5° from [10−1]": "over 50"}, "hole_density_of_states_mass_mₑ": 15, "effective_density_of_valence_states_at_300_K_per_cm3": 1.4e+21, "valence_top_at": "zone-boundary point k = (0.5, 0, 0)", "distance_to_the_next_valence_band_of_its_spin_eV": 0.0, "distance_to_the_valence_top_of_the_other_spin_eV": 0.44}, "structure": {"cell": {"a": 3.75, "b": 10.12, "c": 6.388, "beta": 91.57}, "sites": [["K", "4e", 0.4829, 0.1822, 0.5827], ["Ag", "2a", 0, 0, 0], ["F", "4e", 0.0136, 0.6904, 0.6271], ["F", "4e", 0.4072, 0.0536, 0.2198]], "relaxed_in": "r²SCAN", "starting_structure": "a calculated one from the Materials Project"}, "ground_state": {"method": "r²SCAN", "program": "dft", "energy_above_hull_meV_per_atom": 0, "magnetic_order": "ferromagnetic", "kind_of_order_is_decided_in_this_method": false}, "notes_on_the_results": {"notes": ["Electrons, whose edge lies at a point near k = (0.22, 0, −0.45): 63 mₑ at 8° from [10−1] and 11.7 across that direction, with a harmonic mean of 16.1. Their density-of-states mass, that of one band with both spins which would hold as many carriers as all their valleys do, is 10.2 mₑ. At the edge's own wavevector, the next band of its spin lies 0.12 eV higher. Among the states within 0.1 eV of the edge, that vertical distance falls to zero. The other spin's edge lies about 3.10 eV higher.", "Holes, whose edge lies at the zone-boundary point k = (0.5, 0, 0): 17.7 mₑ along b, 18.6 at 24° from [101] and 120 at 5° from [10−1], with a harmonic mean of 25.2. Their density-of-states mass, that of one band with both spins which would hold as many carriers as all their valleys do, is 14.5 mₑ. At the edge's own wavevector, the next band of its spin lies 0.08 eV lower. Among the states within 0.1 eV of the edge, that vertical distance falls to zero. The other spin's edge lies about 0.44 eV lower.", "The gap of these bands, 1.28 eV, is well under HSE06's, 3.00, so their edges may be other states than the real ones, or have other shapes.", "A check of the slopes at some points suggests that the interpolation makes the electrons about 12% too heavy.", "The remaining notes are on the crystal's structure and ground state.", "The magnetic order is undecided, since the lowest states are too close to rank with confidence.", "The gap depends on the order: in r²SCAN and on the same k-points, another state, with opposed spins and no net moment, has a gap that is 0.06 eV wider.", "Without a U, the gap in r²SCAN of a compound with moments on an open d shell can be several times too narrow."]}, "run_times": {"this_property": ["r²SCAN single point with band energies, 6 runs (14 atoms, 168 k-points, spin-polarised): from 12 s (bands at 1 k-point) to 39 s (bands at 320 k-points) on 16 vCPUs (AMD EPYC), summing to 2.7 min.", "BoltzTraP2, band interpolation and Boltzmann transport (14 atoms, 6 bands, 351 irreducible k-points): 7 s on 4 vCPUs (AMD EPYC).", "Together these used 43 vCPU-minutes."]}}